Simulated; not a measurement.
{"material": "amorphous SiO₂/largely crystalline HfO₂ with an oxide layer of Hg, at 3.6×10¹⁴ cations/cm²", "family": "thinner and thicker dipole layers between amorphous silica and largely crystalline hafnia", "design": {"dopant": "Hg", "codopant": null, "share": 50, "cations": 4}, "added_cations_1e14_per_cm2": {"Hg": 3.63}, "method": "Learned potentials made this structure. NEP89 quenched the two films, and PET-MAD relaxed them, and then, with every mass set to 25 u, melted the middle of the stack at 5000 K, held it at 3200 K for 4.5 ps, cooled it to 1400 K in 9 ps and then to 100 K, and relaxed it. r²SCAN at 500 eV (PAW, Γ point, dipole correction) then relaxed it for up to 12 steps, towards 0.12 eV/Å. Atoms tagged 0 stayed where the potentials put them, and those tagged 2 moved as one body. The undoped stacks' and crystalline oxides' values were calculated beforehand in the DFT code, with the same PAW files. A threshold shift is the vacuum step of a blank, which is the same stack with a layer of HfO₂, less this stack's. The blank's layer has as many cations as this one. What HSE06 adds to the blank is taken from a blank with eight. No cell was tested for whether bonds still join the silica to the hafnia.", "check_against_measurements": "At this dose the method failed its check. With La, Al and Y, mean shifts from the blank were 0.165 V off, where predicting no shift gives 0.166, though the three came out in the measured order. From the stack with no layer, which wasn't the check's zero, they were 0.05 V off. The measured values were interpolated or scaled from other doses, and the other elements and quantities are unchecked at this one. No measured shift was compared for Hg.", "limits": "There is no silicon channel, gate metal or fixed charge, and the layer was put at the interface by hand. The potentials have no explicit long-range electrostatics. PET-MAD's energies favour large dipoles more than r²SCAN's do, so it probably exaggerates differences between layers. The slab's free faces can set its gap. The melt's height is fixed by an assumed volume for each oxide, which the added thickness mostly repeats.", "note": "This is one small glass. Its step scatters from glass to glass by 0.6 to 1.2 V, depending on the layer, so only the mean of many is a prediction. A state's shares are as the DFT code divides it among the atoms, and another division would give other shares.", "zero_of_the_shifts": "The blank only adds HfO₂ to HfO₂, which should shift nothing, yet its vacuum step lies 0.21 ± 0.05 V from that of the stack with no layer, for an unknown cause. So the zero of these shifts is unsure by about that much, and those from the blank were mostly more negative than the measured ones.", "threshold_shift_of_all_cells_V": {"mean": -0.625, "standard_error": 0.087, "cells": 96, "mean_from_the_stack_with_no_layer": -0.365}, "r2SCAN": {"vacuum_step_hafnia_less_silica_eV": 0.497, "slab_gap_eV": 0.404, "highest_filled_state_shares": {"O": 0.95, "Si": 0.0, "Hf": 0.05, "Hg": 0.0}, "lowest_empty_state_shares": {"O": 0.54, "Si": 0.01, "Hf": 0.02, "Hg": 0.43}, "threshold_shift_V": -1.011, "largest_force_left_eV_per_angstrom": 0.275, "dopants": {"Hg": {"effective_coordination_number": 2.89, "oxygen_bond_angstrom": 2.177, "share_of_its_oxygens_on_Si": 0.42, "share_of_its_oxygens_on_Hf": 0.67}}, "Si_O_Si_bridges": 42, "oxygens_on_one_Si": 13, "O_O_bonds": 0}, "structure_from_the_learned_potentials": {"cell_angstrom": [10.5, 10.5, 28.0], "elements": "O O O Si O O Si O O Si Si Si O O Si Si O Si O Si O Si Si Si O O Si O Si O O O Si Si O O Si O O Si O O Si O O O O O O O O O O Si O Si Si O O Si O O O O O O O O Si O O O O Hf Hf O O O O O O O O Hf Hf O O Hf O O O Hf O O O O Hf Hf O O O O Hf O Hf O O O Hf O Hf Hf O O O O O Hf Hf Hf O O O Hf Hf O O Hf O Hf O O O Hf O Hf O O O O Hf O Hf O O O Hg O Hg Hg Hg O", "tags": "01101111001111000100001000001101110101111011110100001100111001111000101021211221222121121211111111222211122221221211122112212211122222112112221111111111", "positions_angstrom": [[9.99, 1.163, 5.553], [6.96, 1.457, 11.11], [4.405, 9.5, 13.112], [6.334, 0.602, 7.343], [10.19, 8.276, 9.503], [8.728, 8.512, 14.02], [7.227, 4.529, 14.056], [0.502, 9.403, 11.574], [8.33, 4.993, 8.046], [7.31, 4.896, 9.31], [10.48, 1.782, 9.445], [4.264, 8.795, 9.969], [8.363, 9.698, 10.848], [0.291, 2.916, 10.532], [10.016, 8.405, 7.934], [2.273, 7.023, 7.163], [2.165, 5.665, 6.265], [8.028, 7.457, 13.02], [5.89, 4.426, 8.629], [10.462, 2.546, 6.342], [2.137, 4.033, 8.334], [7.879, 7.685, 6.12], [0.616, 5.396, 17.881], [8.198, 4.75, 6.429], [9.816, 9.944, 7.433], [5.176, 10.099, 6.791], [4.969, 8.501, 7.013], [7.59, 0.715, 6.324], [6.604, 1.881, 12.647], [6.706, 6.06, 10.248], [8.616, 7.689, 7.557], [9.872, 4.664, 16.787], [10.04, 4.327, 10.932], [9.644, 8.702, 10.959], [2.608, 6.528, 8.688], [6.62, 3.496, 12.883], [9.007, 10.452, 6.108], [0.612, 2.61, 15.092], [2.876, 4.865, 10.781], [7.74, 0.481, 10.096], [2.664, 0.452, 11.76], [3.49, 7.952, 6.568], [4.934, 8.007, 12.772], [9.078, 7.428, 11.748], [8.964, 1.356, 9.61], [4.985, 1.5, 12.66], [8.546, 9.016, 5.356], [8.482, 4.263, 10.385], [6.987, 0.029, 8.708], [0.841, 7.789, 7.212], [8.214, 6.169, 5.586], [1.482, 3.083, 5.982], [4.401, 7.737, 11.202], [4.251, 0.205, 12.051], [6.249, 7.796, 6.275], [5.566, 3.624, 7.23], [1.962, 5.207, 9.471], [6.531, 7.966, 12.641], [1.048, 0.602, 9.65], [2.477, 4.132, 6.75], [10.492, 2.224, 7.925], [7.494, 1.05, 13.7], [4.886, 10.178, 10.605], [2.663, 9.118, 9.838], [4.214, 6.938, 13.708], [5.664, 2.043, 7.543], [4.088, 3.887, 6.602], [4.992, 8.235, 8.602], [1.709, 10.117, 10.73], [6.736, 4.058, 6.182], [0.439, 5.386, 9.996], [9.41, 3.754, 5.999], [3.342, 0.334, 20.63], [8.712, 0.236, 18.446], [1.929, 5.59, 21.115], [4.991, 5.079, 18.753], [2.082, 9.269, 18.902], [8.55, 2.092, 22.595], [8.552, 9.088, 22.596], [6.036, 4.901, 15.071], [0.814, 0.341, 20.83], [6.065, 3.842, 20.83], [0.492, 9.091, 22.642], [0.973, 2.19, 16.993], [9.846, 0.34, 22.222], [7.491, 5.592, 18.992], [2.217, 8.2, 15.996], [1.93, 9.09, 21.115], [7.872, 5.918, 13.462], [8.551, 5.592, 22.597], [10.395, 4.496, 12.514], [6.039, 5.585, 17.163], [7.532, 2.019, 19.069], [9.787, 10.097, 16.385], [7.443, 0.347, 16.885], [1.582, 5.604, 14.775], [3.24, 6.666, 15.447], [8.164, 10.157, 15.004], [8.593, 7.335, 20.638], [3.3, 9.088, 22.588], [8.594, 0.336, 20.639], [0.492, 2.091, 22.643], [0.896, 9.009, 17.222], [1.86, 0.405, 16.925], [10.39, 4.378, 14.756], [6.066, 0.343, 20.83], [3.34, 3.838, 20.632], [0.812, 3.84, 20.827], [4.593, 7.34, 22.217], [9.961, 5.362, 19.071], [7.182, 9.092, 21.123], [1.928, 2.092, 21.115], [4.866, 10.192, 17.863], [5.74, 2.091, 22.643], [7.14, 3.843, 17.143], [3.891, 2.366, 17.257], [8.509, 3.776, 14.635], [4.593, 0.34, 22.215], [9.846, 3.84, 22.221], [8.581, 3.81, 18.473], [2.149, 2.162, 18.991], [0.815, 7.34, 20.829], [6.067, 7.342, 20.832], [3.35, 4.109, 18.44], [4.593, 3.84, 22.216], [5.74, 5.59, 22.644], [7.514, 7.196, 17.08], [6.147, 8.846, 17.129], [4.9, 7.347, 16.705], [7.18, 2.092, 21.122], [3.298, 2.089, 22.586], [3.3, 5.592, 22.587], [0.493, 5.589, 22.642], [9.846, 7.34, 22.221], [3.9, 5.055, 16.554], [8.889, 7.209, 18.576], [3.342, 7.336, 20.63], [6.471, 9.246, 15.254], [7.359, 9.081, 18.926], [8.591, 3.839, 20.639], [7.181, 5.591, 21.124], [5.74, 9.093, 22.643], [3.186, 0.397, 18.488], [9.881, 9.057, 18.718], [1.585, 4.103, 17.244], [1.974, 5.597, 18.946], [5.967, 1.929, 17.191], [0.257, 6.989, 17.43], [4.833, 5.426, 10.699], [3.894, 3.435, 14.96], [2.384, 4.037, 12.906], [9.84, 2.026, 18.065]]}, "structure_after_r2SCAN": {"cell_angstrom": [10.5, 10.5, 28.0], "elements": "O O O Si O O Si O O Si Si Si O O Si Si O Si O Si O Si Si Si O O Si O Si O O O Si Si O O Si O O Si O O Si O O O O O O O O O O Si O Si Si O O Si O O O O O O O O Si O O O O Hf Hf O O O O O O O O Hf Hf O O Hf O O O Hf O O O O Hf Hf O O O O Hf O Hf O O O Hf O Hf Hf O O O O O Hf Hf Hf O O O Hf Hf O O Hf O Hf O O O Hf O Hf O O O O Hf O Hf O O O Hg O Hg Hg Hg O", "tags": "01101111001111000100001000001101110101111011110100001100111001111000101021211221222121121211111111222211122221221211122112212211122222112112221111111111", "positions_angstrom": [[9.99, 1.163, 5.553], [6.814, 1.419, 11.037], [4.419, 9.532, 13.042], [6.334, 0.602, 7.343], [10.156, 8.254, 9.499], [8.624, 8.477, 13.902], [7.037, 4.47, 13.88], [0.44, 9.314, 11.579], [8.33, 4.993, 8.046], [7.31, 4.896, 9.31], [10.441, 1.761, 9.438], [4.188, 8.797, 9.927], [8.325, 9.686, 10.861], [0.284, 2.918, 10.493], [10.016, 8.405, 7.934], [2.273, 7.023, 7.163], [2.165, 5.665, 6.265], [7.953, 7.365, 12.953], [5.89, 4.426, 8.629], [10.462, 2.546, 6.342], [2.137, 4.033, 8.334], [7.879, 7.685, 6.12], [0.207, 5.087, 17.605], [8.198, 4.75, 6.429], [9.816, 9.944, 7.433], [5.176, 10.099, 6.791], [4.969, 8.501, 7.013], [7.59, 0.715, 6.324], [6.402, 1.909, 12.53], [6.75, 6.113, 10.204], [8.616, 7.689, 7.557], [9.45, 4.419, 16.513], [9.964, 4.287, 10.874], [9.577, 8.649, 10.954], [2.608, 6.528, 8.688], [6.399, 3.543, 12.631], [9.007, 10.452, 6.108], [0.285, 2.28, 14.824], [2.904, 4.862, 10.743], [7.708, 0.47, 10.097], [2.539, 0.377, 11.754], [3.49, 7.952, 6.568], [4.869, 8.008, 12.734], [9.001, 7.341, 11.678], [8.921, 1.382, 9.651], [4.758, 1.582, 12.567], [8.546, 9.016, 5.356], [8.42, 4.19, 10.342], [6.987, 0.029, 8.708], [0.841, 7.789, 7.212], [8.214, 6.169, 5.586], [1.482, 3.083, 5.982], [4.31, 7.743, 11.161], [4.128, 0.206, 11.985], [6.249, 7.796, 6.275], [5.566, 3.624, 7.23], [1.94, 5.211, 9.438], [6.44, 7.793, 12.53], [0.958, 0.545, 9.646], [2.477, 4.132, 6.75], [10.492, 2.224, 7.925], [7.177, 1.03, 13.621], [4.766, 10.206, 10.54], [2.581, 9.082, 9.784], [4.023, 6.964, 13.604], [5.664, 2.043, 7.543], [4.088, 3.887, 6.602], [4.992, 8.235, 8.602], [1.613, 10.042, 10.71], [6.736, 4.058, 6.182], [0.433, 5.376, 10.008], [9.41, 3.754, 5.999], [2.882, 0.023, 20.362], [8.331, -0.018, 18.255], [1.47, 5.28, 20.847], [4.534, 4.738, 18.414], [1.662, 8.956, 18.608], [8.091, 1.781, 22.326], [8.092, 8.777, 22.327], [5.816, 4.871, 14.835], [0.355, 0.03, 20.561], [5.606, 3.531, 20.562], [0.033, 8.781, 22.373], [0.537, 1.753, 16.737], [9.386, 0.029, 21.954], [7.06, 5.286, 18.701], [1.841, 7.878, 15.729], [1.471, 8.78, 20.847], [7.837, 5.838, 13.452], [8.091, 5.281, 22.329], [10.174, 4.481, 12.452], [5.787, 5.303, 16.961], [7.074, 1.731, 18.789], [9.514, 10.121, 16.199], [7.054, 0.062, 16.696], [1.469, 5.257, 14.503], [3.096, 6.529, 15.333], [7.861, 10.072, 14.849], [8.134, 7.024, 20.369], [2.841, 8.778, 22.32], [8.134, 0.025, 20.37], [0.032, 1.781, 22.374], [0.506, 8.735, 16.963], [1.552, 0.053, 16.632], [10.088, 4.048, 14.593], [5.607, 0.032, 20.561], [2.881, 3.527, 20.363], [0.353, 3.53, 20.559], [4.134, 7.03, 21.948], [9.555, 5.056, 18.807], [6.722, 8.781, 20.854], [1.469, 1.781, 20.846], [4.464, 9.878, 17.55], [5.28, 1.78, 22.375], [6.796, 3.534, 16.835], [3.434, 2.019, 16.996], [8.226, 3.517, 14.363], [4.134, 0.029, 21.947], [9.386, 3.529, 21.953], [8.195, 3.496, 18.246], [1.696, 1.827, 18.686], [0.356, 7.029, 20.56], [5.607, 7.031, 20.563], [2.864, 3.737, 18.21], [4.134, 3.53, 21.948], [5.281, 5.28, 22.376], [7.189, 6.925, 16.825], [5.857, 8.616, 16.899], [4.57, 7.072, 16.567], [6.721, 1.781, 20.853], [2.839, 1.778, 22.317], [2.841, 5.281, 22.318], [0.034, 5.279, 22.373], [9.386, 7.029, 21.952], [3.599, 4.681, 16.271], [8.524, 6.911, 18.344], [2.883, 7.026, 20.362], [6.252, 8.969, 15.002], [6.963, 8.805, 18.672], [8.131, 3.528, 20.37], [6.721, 5.281, 20.855], [5.28, 8.782, 22.374], [2.806, 0.064, 18.244], [9.472, 8.759, 18.39], [1.145, 3.754, 16.929], [1.565, 5.265, 18.641], [5.537, 1.698, 17.043], [-0.118, 6.689, 17.154], [4.901, 5.462, 10.716], [3.708, 3.108, 14.798], [2.111, 4.978, 12.642], [9.444, 1.783, 17.903]]}, "run_times": ["melt and quench of 2 cells with the learned potential PET-MAD, 64 runs (152 atoms): 1,968 to 5,319 s each on 4 vCPUs (AMD EPYC, Intel Xeon).", "r²SCAN relaxation, 122 runs (152 atoms): 125 to 1,780 s each on 16 vCPUs (AMD EPYC, Intel Xeon).", "HSE06 single point, 4 runs (152 atoms): 335 to 426 s each on 16 vCPUs (AMD EPYC)."]}